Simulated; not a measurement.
{"series": "Au adatoms at steps of Ag", "what_changes": "the step", "about": "These values are gathered from the members' own records, and the series may have further members that aren't given here. A pair of members is compared in the methods that have both. The methods disagree on it if two put it in opposite orders, each by more than any stated margin, and it's otherwise too close to tell if one is within that margin. Signs are counted likewise. A percentage is null where the mean size is within the margin. Agreement between methods doesn't show that they're right.", "quantities": [{"quantity": "barrier for hopping along the step's foot, in eV", "methods_and_checks": ["Plane-wave PAW in the DFT code. Sites and paths were searched on a learned potential that was corrected to each member's first method, and were converged in every semilocal one, while any hybrid's values are single points. The steps lie only four to six rows apart, and wider terraces weren't tried. That, the slab's thinness and its k-mesh can each move a small value by a large part of itself. A barrier for hopping is the highest saddle on the lowest route that was found from the adatom's lowest site to a copy of it, less that site's energy. Against 5 measured barriers along steps, r²SCAN+rVV10's median error is 35% (0.27 eV), and against 10 measured Ehrlich–Schwoebel barriers it is 0.15 eV (120% of their mean size), with 0.68 eV the worst. PBEsol's are 39% and 136%, and RPBE's 30% and 98%. Always guessing the median measured value would err by 18% and 0.05 eV (44%), so both miss our marks. It was noticed afterwards that one measured descent probably counts from a trap at the step's brink. Counted so, r²SCAN+rVV10's median error falls to 0.10 eV (85%), which still misses. Real steps have kinks, at which descent can be easier."], "members": [{"member": "a B step (with a triangular microfacet) of Ag(111)", "r²SCAN+rVV10": 0.422, "PBEsol": 0.444, "RPBE": 0.315}, {"member": "a close-packed step of Ag(100)", "r²SCAN+rVV10": 0.375, "PBEsol": 0.395, "RPBE": 0.266}, {"member": "an A step (with a square microfacet) of Ag(111)", "r²SCAN+rVV10": 0.356, "PBEsol": 0.39, "RPBE": 0.275}], "agreement": {"margin": 0.02, "all methods": {"on_each_member's_sign": {"agree": 3, "disagree": 0}, "on_each_pair's_order": {"agree": 2, "disagree": 0, "too_close_to_tell": 1}}, "PBEsol against r²SCAN+rVV10": {"on_each_member's_sign": {"agree": 3, "disagree": 0}, "on_each_pair's_order": {"agree": 2, "disagree": 0, "too_close_to_tell": 1}, "mean_difference": 0.0253, "mean_absolute_difference_as_percent_of_the_mean_size": 6.6, "mean_absolute_difference_in_changes_between_members_as_percent_of_their_mean_size": 21.2}, "RPBE against r²SCAN+rVV10": {"on_each_member's_sign": {"agree": 3, "disagree": 0}, "on_each_pair's_order": {"agree": 2, "disagree": 0, "too_close_to_tell": 1}, "mean_difference": -0.099, "mean_absolute_difference_as_percent_of_the_mean_size": 25.8, "mean_absolute_difference_in_changes_between_members_as_percent_of_their_mean_size": 42.4}}}, {"quantity": "Ehrlich–Schwoebel barrier, by a hop, in eV", "methods_and_checks": ["Plane-wave PAW in the DFT code. Sites and paths were searched on a learned potential that was corrected to each member's first method, and were converged in every semilocal one, while any hybrid's values are single points. The steps lie only four to six rows apart, and wider terraces weren't tried. That, the slab's thinness and its k-mesh can each move a small value by a large part of itself. An Ehrlich–Schwoebel barrier is the descent's saddle less that of the terrace's hop. Against 5 measured barriers along steps, r²SCAN+rVV10's median error is 35% (0.27 eV), and against 10 measured Ehrlich–Schwoebel barriers it is 0.15 eV (120% of their mean size), with 0.68 eV the worst. PBEsol's are 39% and 136%, and RPBE's 30% and 98%. Always guessing the median measured value would err by 18% and 0.05 eV (44%), so both miss our marks. It was noticed afterwards that one measured descent probably counts from a trap at the step's brink. Counted so, r²SCAN+rVV10's median error falls to 0.10 eV (85%), which still misses. Real steps have kinks, at which descent can be easier."], "members": [{"member": "a B step (with a triangular microfacet) of Ag(111)", "r²SCAN+rVV10": 0.29, "PBEsol": 0.251, "RPBE": 0.099}, {"member": "a close-packed step of Ag(100)", "r²SCAN+rVV10": 0.229, "PBEsol": 0.179, "RPBE": 0.066}, {"member": "an A step (with a square microfacet) of Ag(111)", "r²SCAN+rVV10": 0.319, "PBEsol": 0.313, "RPBE": 0.141}], "agreement": {"margin": 0.02, "all methods": {"on_each_member's_sign": {"agree": 3, "disagree": 0}, "on_each_pair's_order": {"agree": 3, "disagree": 0}}, "PBEsol against r²SCAN+rVV10": {"on_each_member's_sign": {"agree": 3, "disagree": 0}, "on_each_pair's_order": {"agree": 3, "disagree": 0}, "mean_difference": -0.0317, "mean_absolute_difference_as_percent_of_the_mean_size": 11.3, "mean_absolute_difference_in_changes_between_members_as_percent_of_their_mean_size": 48.9}, "RPBE against r²SCAN+rVV10": {"on_each_member's_sign": {"agree": 3, "disagree": 0}, "on_each_pair's_order": {"agree": 3, "disagree": 0}, "mean_difference": -0.177, "mean_absolute_difference_as_percent_of_the_mean_size": 63.5, "mean_absolute_difference_in_changes_between_members_as_percent_of_their_mean_size": 31.1}}}, {"quantity": "Ehrlich–Schwoebel barrier, by exchange, in eV", "methods_and_checks": ["Plane-wave PAW in the DFT code. Sites and paths were searched on a learned potential that was corrected to each member's first method, and were converged in every semilocal one, while any hybrid's values are single points. The steps lie only four to six rows apart, and wider terraces weren't tried. That, the slab's thinness and its k-mesh can each move a small value by a large part of itself. An Ehrlich–Schwoebel barrier is the descent's saddle less that of the terrace's hop. Against 5 measured barriers along steps, r²SCAN+rVV10's median error is 35% (0.27 eV), and against 10 measured Ehrlich–Schwoebel barriers it is 0.15 eV (120% of their mean size), with 0.68 eV the worst. PBEsol's are 39% and 136%, and RPBE's 30% and 98%. Always guessing the median measured value would err by 18% and 0.05 eV (44%), so both miss our marks. It was noticed afterwards that one measured descent probably counts from a trap at the step's brink. Counted so, r²SCAN+rVV10's median error falls to 0.10 eV (85%), which still misses. Real steps have kinks, at which descent can be easier."], "members": [{"member": "a B step (with a triangular microfacet) of Ag(111)", "r²SCAN+rVV10": 0.02, "PBEsol": 0.042, "RPBE": 0.019}, {"member": "a close-packed step of Ag(100)", "r²SCAN+rVV10": -0.068, "PBEsol": -0.047, "RPBE": 0.066}, {"member": "an A step (with a square microfacet) of Ag(111)", "r²SCAN+rVV10": 0.091, "PBEsol": 0.141, "RPBE": 0.097}], "agreement": {"margin": 0.02, "all methods": {"on_each_member's_sign": {"agree": 1, "disagree": 1, "too_close_to_tell": 1}, "on_each_pair's_order": {"agree": 2, "disagree": 1}}, "PBEsol against r²SCAN+rVV10": {"on_each_member's_sign": {"agree": 2, "disagree": 0, "too_close_to_tell": 1}, "on_each_pair's_order": {"agree": 3, "disagree": 0}, "mean_difference": 0.031, "mean_absolute_difference_as_percent_of_the_mean_size": 52.0, "mean_absolute_difference_in_changes_between_members_as_percent_of_their_mean_size": 18.2}, "RPBE against r²SCAN+rVV10": {"on_each_member's_sign": {"agree": 1, "disagree": 1, "too_close_to_tell": 1}, "on_each_pair's_order": {"agree": 2, "disagree": 1}, "mean_difference": 0.0463, "mean_absolute_difference_as_percent_of_the_mean_size": 78.8, "mean_absolute_difference_in_changes_between_members_as_percent_of_their_mean_size": 84.9}}}, {"quantity": "energy at the step's foot, from the terrace, in eV", "methods_and_checks": ["Plane-wave PAW in the DFT code. Sites and paths were searched on a learned potential that was corrected to each member's first method, and were converged in every semilocal one, while any hybrid's values are single points. The steps lie only four to six rows apart, and wider terraces weren't tried. That, the slab's thinness and its k-mesh can each move a small value by a large part of itself. It is negative where the step's foot binds the adatom more strongly than the terrace does. It wasn't checked against measurements."], "members": [{"member": "a B step (with a triangular microfacet) of Ag(111)", "r²SCAN+rVV10": -0.632, "PBEsol": -0.625, "RPBE": -0.353}, {"member": "a close-packed step of Ag(100)", "r²SCAN+rVV10": -0.293, "PBEsol": -0.278, "RPBE": -0.121}, {"member": "an A step (with a square microfacet) of Ag(111)", "r²SCAN+rVV10": -0.66, "PBEsol": -0.636, "RPBE": -0.388}], "agreement": {"margin": 0.02, "all methods": {"on_each_member's_sign": {"agree": 3, "disagree": 0}, "on_each_pair's_order": {"agree": 2, "disagree": 0, "too_close_to_tell": 1}}, "PBEsol against r²SCAN+rVV10": {"on_each_member's_sign": {"agree": 3, "disagree": 0}, "on_each_pair's_order": {"agree": 2, "disagree": 0, "too_close_to_tell": 1}, "mean_difference": 0.0153, "mean_absolute_difference_as_percent_of_the_mean_size": 2.9, "mean_absolute_difference_in_changes_between_members_as_percent_of_their_mean_size": 4.6}, "RPBE against r²SCAN+rVV10": {"on_each_member's_sign": {"agree": 3, "disagree": 0}, "on_each_pair's_order": {"agree": 3, "disagree": 0}, "mean_difference": 0.241, "mean_absolute_difference_as_percent_of_the_mean_size": 45.6, "mean_absolute_difference_in_changes_between_members_as_percent_of_their_mean_size": 29.2}}}, {"quantity": "adsorption energy at the step's foot, in eV", "methods_and_checks": ["Plane-wave PAW in the DFT code. Sites and paths were searched on a learned potential that was corrected to each member's first method, and were converged in every semilocal one, while any hybrid's values are single points. The steps lie only four to six rows apart, and wider terraces weren't tried. That, the slab's thinness and its k-mesh can each move a small value by a large part of itself. An adsorption energy is from the clean slab and the free atom, and is negative where the atom binds. Against 26 measured adsorption energies of metal atoms, nearly all on metals, r²SCAN+rVV10's median error is 26% (0.53 eV; always guessing the measured median gives 15%), and it binds too strongly in 21. That misses our mark of 10%."], "members": [{"member": "a B step (with a triangular microfacet) of Ag(111)", "r²SCAN+rVV10": -3.768, "PBEsol": -3.617, "RPBE": -2.519}, {"member": "a close-packed step of Ag(100)", "r²SCAN+rVV10": -3.754, "PBEsol": -3.604, "RPBE": -2.482}, {"member": "an A step (with a square microfacet) of Ag(111)", "r²SCAN+rVV10": -3.748, "PBEsol": -3.599, "RPBE": -2.508}], "agreement": {"margin": 0.02, "all methods": {"on_each_member's_sign": {"agree": 3, "disagree": 0}, "on_each_pair's_order": {"agree": 0, "disagree": 0, "too_close_to_tell": 3}}, "PBEsol against r²SCAN+rVV10": {"on_each_member's_sign": {"agree": 3, "disagree": 0}, "on_each_pair's_order": {"agree": 0, "disagree": 0, "too_close_to_tell": 3}, "mean_difference": 0.15, "mean_absolute_difference_as_percent_of_the_mean_size": 4.0, "mean_absolute_difference_in_changes_between_members_as_percent_of_their_mean_size": null}, "RPBE against r²SCAN+rVV10": {"on_each_member's_sign": {"agree": 3, "disagree": 0}, "on_each_pair's_order": {"agree": 0, "disagree": 0, "too_close_to_tell": 3}, "mean_difference": 1.25, "mean_absolute_difference_as_percent_of_the_mean_size": 33.4, "mean_absolute_difference_in_changes_between_members_as_percent_of_their_mean_size": null}}}]}